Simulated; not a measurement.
{"formula": "LiBaAgAs2", "space_group": "I-4m2", "property": "optical response and colour of a metal", "method": {"name": "r²SCAN", "program": "dft", "known_error": "In our tests on 21 metals, its reflectance near 633 nm missed the measured one by 4 percentage points in the median, but by 19 to 28 in copper, TiN and AuAl₂, and in an earlier test by 38 in VN."}, "notes": ["The spectrum is that of independent particles, without local fields or spin–orbit coupling. The free electrons' damping isn't calculated, but taken as 0.1 eV. The transitions between bands are smeared by 0.1 eV, and their lifetimes, which would smooth peaks and dips, are left out.", "A reflectance is a flat surface's at normal incidence, and the colour is that of its mirror reflection in daylight. They and ε are means over polarisations. The film is free-standing and has that mean ε, and the sunlight is AM1.5G. The sphere is far smaller than the wavelength, and a value for a range is a mean over photon energy. The dip is the lowest clear local minimum from 390 to 750 nm, and its place is only rough.", "r²SCAN puts the filled d bands of Ag too high, so any transitions from them begin too low, in a true metal by some tenths of an eV."], "caution": "Some of these results are doubtful; see the notes after them.", "structure": {"cell": {"a": 4.577, "c": 10.862}, "sites": [["Li", "2a", 0, 0, 0], ["Ba", "2c", 0, 0.5, 0.25], ["Ag", "2b", 0, 0, 0.5], ["As", "4f", 0, 0.5, 0.6325]], "relaxed_in": "r²SCAN", "starting_structure": "a calculated one from the Open Quantum Materials Database"}, "values": {"unscreened_plasma_energy_of_free_electrons_eV": null, "polarisation_of_plasmon_and_onset": "none, as they are those of the mean ε", "lowest_plasmon_eV": null, "interband_onset_eV": null, "reflectance_percent": {"450 nm": 34, "550 nm": 42, "633 nm": 40, "650 nm": 40}, "permittivity_at_633_nm": {"ε1": 10, "ε2": 11}, "dip_in_reflectance": {"wavelength_nm": 440, "reflectance_percent": 34}, "interband_ε2": {"0.5 eV": 7.4, "0.75 eV": 8.0, "1 eV": 8.0, "1.25 eV": 7.0, "1.5 eV": 7.0, "2 eV": 11, "3 eV": 11, "5 eV": 6.8}, "colour_CIELAB": {"L*": 70, "a*": -3, "b*": 6, "C*": 7}, "sunlight_absorbed_by_an_opaque_piece_percent": 63, "daylight_through_a_10_nm_film_percent": 36, "width_of_hyperbolic_range_eV": 0.0, "absorption_of_a_small_sphere_in_water_um2_per_um3": {"400 to 700 nm": 11, "700 to 1350 nm": 2.9}, "mean_interband_ε2_from_800_to_2500_nm": 7.5}, "ground_state": {"method": "r²SCAN", "program": "dft", "energy_above_hull_meV_per_atom": 0, "magnetic_order": "none"}, "notes_on_the_results": {"notes": ["In this method it is a semimetal, whose few free carriers depend on how the Fermi level is smeared. Their plasma energy comes out about 1.3 eV (1.2 across c and 1.4 along c), which is too rough to count as a value, and the plasmon gets none either.", "Up to 8 eV, the mean ε₂ of the transitions between bands has local peaks of 8.4 at 0.9 eV, 11 at 2.4 eV, 13 at 3.2 eV and 8.7 at 5.7 eV. It is already over 1 at 0.3 eV, the lowest energy that is looked at, so no onset is given.", "At 633 nm, by axis, ε is 13 + 4.9i across c and 5.7 + 24i along c. Depending on the polarisation, it reflects 34% across c and 53% along c, a contrast of 20 points by the unrounded values.", "Between 0.5 and 5 eV, a small sphere of it in water absorbs with its most prominent peak at 2.64 eV, where its cross-section for each volume is 16 μm² per μm³ and ε is 1.6 + 8.0i for the polarisation that absorbs most. By 5 eV that cross-section has risen further, to 54. The sphere's plasmon needs ε₁ near −3.5 and a small ε₂.", "From 3.72 eV to 4.99 eV, ε₁ is negative for one polarisation and positive for another, and that is the widest of several such stretches. But to count as hyperbolic it has to be larger in size than ε₂ in both, and no such range is 0.05 eV wide. Within that stretch it comes nearest at 4.56 eV, where ε is 1.6 + 7.6i across c and −1.5 + 7.2i along c."]}, "run_times": {"this_property": ["r²SCAN single point with independent-particle optics (5 atoms, 512 k-points, 70 bands, k·p interpolation between the k-points): 27 s on 4 vCPUs (AMD EPYC)."]}}